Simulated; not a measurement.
{"formula": "NH6PO4", "space_group": "I-42d", "property": "elastic stiffness", "method": {"name": "r²SCAN, from the stresses under small strains with the atoms relaxed, at 0 K", "program": "dft", "known_error": "In our tests of r²SCAN on semiconductors and insulators without moments, the bulk modulus was typically 6% from the measured one (167 crystals), and the shear modulus 4%, mostly too high (57)."}, "notes": ["The remaining notes are on the crystal's structure and ground state.", "The gap in r²SCAN is typically 20 to 30% too narrow, by our tests."], "caution": "Some of these results are doubtful; see the notes after them.", "structure": {"cell": {"a": 7.371, "c": 7.633}, "sites": [["N", "4a", 0, 0, 0], ["H", "8d", 0.3551, 0.25, 0.125], ["H", "16e", -0.1136, 0.5185, 0.1736], ["P", "4b", 0, 0, 0.5], ["O", "16e", 0.0881, 0.6493, 0.8632]], "relaxed_in": "r²SCAN", "starting_structure": "a calculated one from the Materials Project"}, "values": {"bulk_modulus_GPa": null, "shear_modulus_GPa": null, "young_modulus_GPa": null, "poisson_ratio": null, "elastically_stable": null, "elastic_constants_GPa": null, "density_g_per_cm3": 1.84}, "measured": ["Measured: density 1.803 g/cm³ (H2_2 tetragonal).", "Measured: density 1.8 g/cm³ (printed as specific gravity).", "Measured: density 1.803 g/cm³ (298 K)."], "ground_state": {"method": "r²SCAN", "program": "dft", "energy_above_hull_meV_per_atom": 6, "magnetic_order": "none"}, "notes_on_the_results": {"notes": ["A strain of about 1% moves atoms by up to 0.23 Å, and that cell ends about 5 meV per atom below the relaxed crystal. So the crystal is unstable, or only a small barrier keeps it from a lower structure, and there are no reliable elastic constants. Atoms of the site H1, counting that element's sites in the structure's order, move furthest, one of them roughly along b, under the strain ε₃ = +1%, ε₆ = −1.5% (x along a and y in the plane of a and b).", "A linear fit to the stresses all the same gives, in GPa, C₁₁ = 91.5, C₁₂ = 14.2, C₁₃ = 27.2, C₃₃ = 31.8, C₄₄ = 9.8, C₆₆ = 25.4 (atoms relaxed under strains of about 1%, x along a and y in the plane of a and b). Hill's mean of those gives a bulk modulus of 35.1 GPa and a shear modulus of 15.7 GPa. These numbers may be far off, and don't count as results.", "That fit includes the lower structure's stress, so its numbers aren't this crystal's.", "The remaining notes are on the crystal's structure and ground state.", "The crystal lies 6 meV per atom above another structure of this formula, one from the Materials Project in space group Fdd2, made of separate H₂PO₄ and NH₄ groups."]}, "run_times": {"this_property": ["r²SCAN relaxation in a fixed cell for the elastic constants, 4 runs (24 atoms, 5×5×5 k-mesh): from 16 s (9 steps) to 29 s (13 steps) on 16 vCPUs (AMD EPYC), summing to 89 s."]}}